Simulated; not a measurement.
{"step": "Si(CH3)3(OC(CF3)(CHC(CF3)(O)))* → Si(CH3)2(OC(CF3)(CHC(CF3)(O)))* + CH3*", "face": "Cu(111)", "about": "Part of a network of reactions for the thermal atomic layer deposition of Cu on itself. The slab was cut from the crystal at rev-vdW-DF2's lattice (a = 3.608 Å), and is 6.2 Å thick, with its lowest 50% of atoms held. In rev-vdW-DF2's tests of this slab with Cl, CO and an adatom, a finer k-mesh than the energies' moved an energy of adsorption by up to 0.02 eV (1.4%), a wider cell (where the site was the same) by 0.03 eV (2.2%), and more held layers by 0.04 eV (3.0%), where the percentages are of those energies' mean size.", "method": "Plane-wave PAW DFT in our DFT code. rev-vdW-DF2 made the structures and vibrations, from starts that learned potentials proposed, and r²SCAN+rVV10, optB88-vdW and RPBE are single points on those structures. optB88-vdW is close kin to rev-vdW-DF2, so their agreement shows little, and RPBE has no dispersion, so it binds large fragments too weakly. A star marks what is adsorbed. Each fragment is alone in its cell on a clean face, where a film that grows is crowded and rough. Energies are electronic, with no zero-point energy unless they say so. The slab is Cu100, with its lowest 50 atoms held, in a cell of 1.41 nm² by 25 Å, with a dipole correction. Its k-mesh is 2×2 shifted for structures and 3×3 shifted for energies, which are extrapolated from a Gaussian smearing of 0.2 eV. Each energy had a search for lower electronic states. rev-vdW-DF2's also tested for a magnet, and the other methods have spin only where it found one. Wavenumbers are with the slab held still, so by the reduced mass the stretch of a bond to one of its atoms is too low, by up to about half where that atom is much the lighter. Reactants and products are each at their lowest found, and apart, from runs that aren't among those timed here. For a metal complex that any cycle doses, a whole silane, H2, O2, O3 and N2O, that is only among the forms in which it lands from the gas. Free molecules and solids were relaxed in rev-vdW-DF2 too, in cells and meshes of their own, and each method has one cutoff for them and the slab. Atoms count as bonded within 1.22 times the sum of their covalent radii plus 0.1 Å, and hollows of different stacking aren't told apart.", "search": "The learned potential PET-MAD began 18 scans and 40 guesses with the bonds half made, and refined the lowest, which it also tried at 24 other places. Another learned potential climbed from 32 copies of the lowest tops. DFT tried 2 of the lowest paths, and a lower one may exist. Moves between sites and conformers are taken to be faster than the step. One calculator jumped between all these structures, which is the likely cause of any warning on its trajectory's energy.", "known_errors": ["Against 15 barriers of small molecules on Ru, Rh, Ir and NiAl, derived from measurements (three are those of functionals that match molecular beams, one of them RPBE), the mean absolute error was 0.41 eV (46% of the mean size) in rev-vdW-DF2, 0.50 (55%) in r²SCAN+rVV10, 0.35 (39%) in optB88-vdW and 0.16 (18%) in RPBE. On average rev-vdW-DF2 put the 7 from the gas 0.56 eV (77%) too low, the 5 splittings on the surface 0.29 eV (31%) too low and the 3 recombinations 0.28 eV (22%) too high. In rev-vdW-DF2, 29 differences between them of over 0.2 eV (0.87 on average) were 58% off, and 86% had the right sign. So rev-vdW-DF2 missed our pass mark (0.2 eV and 25%, with differences under 50% off and 85% right in sign). RPBE met it. Trends between faces are barely tested. No measured case had a halogen, a precursor or a large ligand, or was on Mo or a silicide.", "A random 162 steps were searched again on PET-MAD alone, about three times as hard and from another seed. In rev-vdW-DF2 its top was over 0.1 eV lower (about 14% of a typical barrier) in 24, and that much higher in 11. Only 10 of the lower ones were converged saddles that lead to the products, and those were at most 0.5 eV lower.", "As a test of the program alone, VASP made r²SCAN+rVV10 single points on the same structures for 1099 steps of smaller fragments without spin. Its barriers differed from our DFT code's by a mean 0.004 eV (0.6% of their mean size), and by at most 0.03."], "outcome": "The top is a saddle that was converged on DFT's forces, with a negative curvature along its mode. DFT relaxations from its two sides gave the structures before and after it. Those could stop at 0.05 eV/Å, so either may be a shelf and no true minimum.", "top_above_the_reactants_eV": {"rev-vdW-DF2": 1.75, "r²SCAN+rVV10": 1.74, "optB88-vdW": 1.85, "RPBE": 2.09, "range": "0.35 eV, 19% of their mean size (0.11 eV without RPBE)"}, "top_above_the_free_molecule_eV": {"rev-vdW-DF2": 0.95, "r²SCAN+rVV10": 0.18, "optB88-vdW": 0.85, "RPBE": 3.79, "range": "3.61 eV, 250% of their mean size (0.77 eV without RPBE)", "signs": "agree"}, "reaction_energy_eV": {"rev-vdW-DF2": 0.67, "r²SCAN+rVV10": 0.51, "optB88-vdW": 0.82, "RPBE": 0.91, "range": "0.40 eV, 55% of their mean size (0.31 eV without RPBE)", "signs": "agree"}, "rates": {"about": "By transition-state theory, at kT/h over the highest in free energy of the top and the two sides, with no tunnelling, diffusion or count of equivalent paths. Where two fragments meet, a constant is per site, and is to be multiplied by both coverages. The adsorbate's atoms vibrate harmonically on a rigid slab, with imaginary modes and those under 50 cm⁻¹ raised to that, which understates the entropy of what is loosely bound.", "°C": [200, 300, 400], "forward": {"rev-vdW-DF2_zero_point_change_to_the_top_eV": -0.05, "rev-vdW-DF2_prefactor_over_the_top_at_300_°C_per_s": "5.2e+12", "log10_rate_constant_per_s": {"rev-vdW-DF2": [-5.3, -2.2, 0.1], "r²SCAN+rVV10": [-5.2, -2.1, 0.2], "optB88-vdW": [-6.5, -3.1, -0.7], "RPBE": [-9.0, -5.1, -2.5], "range": [3.8, 3.0, 2.7], "range_without_RPBE": [1.3, 1.0, 0.9]}}, "backward": {"rev-vdW-DF2_zero_point_change_to_the_top_eV": 0.02, "rev-vdW-DF2_prefactor_over_the_top_at_300_°C_per_s": "5.0e+12", "log10_rate_constant_per_s": {"rev-vdW-DF2": [1.0, 3.1, 4.5], "r²SCAN+rVV10": [-0.6, 1.7, 3.4], "optB88-vdW": [1.5, 3.5, 4.8], "RPBE": [-0.1, 2.1, 3.7], "range": [2.1, 1.8, 1.4], "range_without_RPBE": [2.1, 1.8, 1.4]}}, "from_the_gas": {"about": "Of an ideal gas that is trapped at every collision, and then either leaves or takes this step, on 15 sites a nm².", "collisions_per_site_and_s_at_10_Pa": [4800.0, 4400.0, 4000.0], "log10_chance_per_collision": {"rev-vdW-DF2": [-16.7, -14.9, -13.7], "r²SCAN+rVV10": [-8.5, -8.2, -7.9], "optB88-vdW": [-15.6, -14.0, -12.9], "RPBE": [-46.9, -39.9, -34.9], "range": [38.4, 31.7, 27.0], "range_without_RPBE": [8.2, 6.7, 5.8]}}}, "in_rev-vdW-DF2": {"apart": {"Si(CH3)3(OC(CF3)(CHC(CF3)(O)))*": "C to 1 Cu (×2); O to 2 Cu", "CH3*": "C to 3 Cu", "Si(CH3)2(OC(CF3)(CHC(CF3)(O)))*": "Si to 2 Cu; C to 1 Cu (×2); O to 2 Cu"}, "along_the_path": {"before": {"eV_against_the_top_on_the_structures_mesh": -1.72, "parting_C1–Si5_Å": 1.87, "bonded": "C to 1 Cu (×2); O to 2 Cu"}, "top": {"eV_against_the_top_on_the_structures_mesh": 0.0, "parting_C1–Si5_Å": 2.42, "bonded": "C to 1 Cu (×3); Si to 2 Cu; O to 1 Cu; O to 2 Cu"}, "after": {"eV_against_the_top_on_the_structures_mesh": -1.07, "parting_C1–Si5_Å": 4.89, "bonded": "C to 3 Cu; Si to 1 Cu; C to 1 Cu (×3); O to 2 Cu"}}, "at_the_top": {"bonds_to_the_slab_Å": {"C1–Cu(s)": [2.1], "Si5–Cu(s)": [2.38, 2.87], "O14–Cu(s)": [2.23], "C15–Cu(s)": [2.1], "C18–Cu(s)": [2.23], "O19–Cu(s)": [2.07, 2.16]}, "own_bonds_Å": {"C1–Si5": 2.42, "Si5–C6": 1.88, "Si5–C10": 1.88, "Si5–O14": 1.73, "O14–C15": 1.39, "C15–C16": 1.44, "C16–C18": 1.41, "C18–O19": 1.34, "C18–C20": 1.53, "C20–F21": 1.36, "C20–F22": 1.36, "C20–F23": 1.36, "C15–C24": 1.52, "C24–F25": 1.36, "C24–F26": 1.37, "C24–F27": 1.36}, "bader_charge_e": -0.95, "bader_charges_e": {"C1": -0.34, "Si5": 2.38, "C6": -0.71, "C10": -0.71, "O14": -1.33, "C15": 0.43, "C16": -0.07, "C18": 0.57, "O19": -1.08, "C20": 1.72, "F21": -0.65, "F22": -0.62, "F23": -0.64, "C24": 1.72, "F25": -0.64, "F26": -0.62, "F27": -0.64}, "work_function_eV": {"clean": 5.04, "with_it": 4.74}, "d_band_centre_of_the_bonded_atoms_when_clean_eV": -2.45, "largest_move_of_a_slab_atom_Å": 0.5, "wavenumbers_cm-1": "141i 17 30 49 54 61 69 77 82 88 102 105 111 129 148 162 168 196 203 233 263 264 283 286 298 310 318 332 349 365 427 441 499 507 545 559 604 608 620 624 630 662 690 706 756 769 776 805 815 832 848 974 1013 1039 1043 1088 1094 1159 1181 1193 1226 1239 1249 1310 1361 1373 1394 1401 1404 1413 1446 2852 2929 2944 2946 2973 2999 3020 3033 3052 3076", "structure_Å": "C1 0.00 0.00 2.22; H2 0.36 1.03 2.04; H3 -0.35 0.03 3.26; H4 0.85 -0.70 2.22; Si5 -2.28 -0.74 2.54; C6 -1.67 -1.94 3.86; H7 -0.88 -2.60 3.51; H8 -2.51 -2.55 4.21; H9 -1.30 -1.36 4.72; C10 -2.82 0.92 3.26; H11 -3.18 0.75 4.29; H12 -2.02 1.67 3.29; H13 -3.66 1.33 2.68; O14 -3.86 -1.30 2.12; C15 -4.75 -2.37 2.12; C16 -4.39 -3.75 2.30; H17 -5.20 -4.37 2.70; C18 -3.17 -4.43 2.12; O19 -2.05 -3.87 1.66; C20 -2.97 -5.64 3.03; F21 -1.96 -6.45 2.63; F22 -2.62 -5.22 4.29; F23 -4.08 -6.40 3.17; C24 -5.93 -1.96 2.99; F25 -6.96 -2.84 2.93; F26 -5.55 -1.89 4.30; F27 -6.41 -0.73 2.68; Cu(s) -1.10 -0.48 0.49; Cu(s) -3.67 -0.52 0.04; Cu(s) -5.09 -2.76 0.09; Cu(s) -3.79 -5.02 0.05; Cu(s) -2.32 -2.68 -0.02; Cu(s) -1.13 -4.97 0.04"}}, "notes": ["Si(CH3)3(OC(CF3)(CHC(CF3)(O)))* is taken as it lands from the gas, with no full bond from its Si to the slab. A form with one may be much lower, and may be the one in which it lands on another face.", "Whatever has over nine atoms other than H is in a wider cell than the rest. Each energy is taken against its own cell's clean slab.", "In RPBE the reactant lies above the free molecule at this structure, so that method's rates here mean little."], "run_times": ["a search for a fragment's poses with the learned potential PET-MAD (127 atoms): 1,625 s on 16 vCPUs (AMD EPYC).", "a search for a step's saddles with the learned potential PET-MAD (127 atoms): 3,207 s on 16 vCPUs (AMD EPYC).", "rev-vdW-DF2 search for a saddle and its ends in our DFT code, with the learned potential PET-MAD choosing the steps, 2 runs (127 atoms): 2,038 to 2,622 s each on 16 vCPUs (AMD EPYC, Intel Xeon).", "rev-vdW-DF2 relaxation of a slab in our DFT code (100 atoms): 52 s on 16 vCPUs (AMD EPYC).", "rev-vdW-DF2 single point on a slab in our DFT code, with a search for lower electronic states, 3 runs (100 to 127 atoms): 39 to 812 s each on 16 vCPUs (AMD EPYC, Intel Xeon).", "r²SCAN+rVV10 single point on a slab in our DFT code, with a search for lower electronic states, 2 runs (100 to 127 atoms): 264 to 538 s each on 16 vCPUs (AMD EPYC, Intel Xeon).", "optB88-vdW single point on a slab in our DFT code, with a search for lower electronic states, 2 runs (100 to 127 atoms): 162 to 194 s each on 16 vCPUs (Intel Xeon).", "RPBE single point on a slab in our DFT code, with a search for lower electronic states, 2 runs (100 to 127 atoms): 118 to 133 s each on 16 vCPUs (AMD EPYC, Intel Xeon).", "searches for saddles and their ends with a learned potential, and not DFT (127 atoms): 28 s on one shared H100.", "rev-vdW-DF2 force constants of an adsorbate by finite differences in our DFT code, 5 runs (127 atoms): 919 to 2,373 s each on 16 vCPUs (AMD EPYC, Intel Xeon)."]}